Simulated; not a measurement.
{"formula": "MgCdTe2", "space_group": "P-4m2", "property": "point defect", "of": {"defect": "Li on Cd's site"}, "method": {"name": "HSE06 supercell at one k-point, with the atoms held where r²SCAN+rVV10 left them after a search in PBEsol, and corrected for its size", "program": "VASP 6.6.1, with our DFT code for the band gap and the permittivities, and pydefect 0.10.1 for the correction", "known_error": "Only two deep acceptors' levels were checked, which were 0.06 and 0.13 eV deeper than measured; it binds localised holes less deeply than our study in r²SCAN, by up to 2 eV in the widest gaps."}, "notes": ["Charges from +1 to −1 were calculated, in a supercell of 48 atoms whose images lie 12.1 Å apart. There, at one mean-value k-point, away from Γ, VASP relaxed ten defect structures with PBEsol, and then, with r²SCAN+rVV10, the best at each charge that the defect held. A relaxation stops, often at its first step in the second functional, once it is predicted to gain under 4 meV more in the first or 8 meV in the second, and that gain is counted. One that runs out of steps may have up to 50 meV left. The size correction (after Kumagai and Oba) uses a static permittivity of 8.6 to 8.7 by axis.", "This Li has no valence electron left to give once the defect's charge is −1, so at +1 the further holes are on the host's atoms. Only the nearest neighbours are listed, so longer bonds may be left out.", "The remaining notes are on the crystal's structure and ground state.", "The gap in r²SCAN+rVV10 is typically 20 to 30% too narrow, by our tests.", "With spin–orbit coupling a gap in r²SCAN+rVV10 is usually too narrow, so it needn't be nearer the real one than the gap without."], "caution": "Some of these results are doubtful; see the notes after them.", "values": {"host_band_gap_eV": 2.37, "stable_charges": null, "transition_levels": [{"charges": "+1/-1", "above_valence_band_eV": null, "below_conduction_band_eV": null}]}, "structure": {"cell": {"a": 4.589, "c": 6.454}, "sites": [["Mg", "1a", 0, 0, 0], ["Cd", "1c", 0.5, 0.5, 0.5], ["Te", "2g", 0, 0.5, 0.2445]], "relaxed_in": "r²SCAN+rVV10", "starting_structure": "a calculated one from the Materials Project"}, "ground_state": {"method": "r²SCAN+rVV10", "program": "our DFT code", "energy_above_hull_meV_per_atom": 3, "magnetic_order": "none"}, "notes_on_the_results": {"notes": ["VASP then ran HSE06 on three of the defect's structures and on the perfect cell, with the atoms held. Those are the states that were stable in r²SCAN or might become so, and the hybrid hasn't tested any other charge. The valence-band top is the perfect cell's highest level, moved by r²SCAN's step from its k-point to the true top, and the gap of 2.4 eV is HSE06's by our DFT code. These values leave out spin–orbit coupling, which narrows the ground state's gap by 0.25 eV.", "As the Fermi level rises through the gap, the defect's charge seems to go from +1 to −1. (+1/−1) isn't settled: at a charge of 0, the study in r²SCAN, with self-interaction taken out, traps its hole, and the hybrid binds it less than that study does, and by under 0.6 eV if at all, on a structure from that study. Whatever that state's energy, the charges +1 and −1 cross 0.28 eV above the valence-band top and 2.09 eV below the conduction-band bottom, so the acceptor level is at least that deep. The charge of +1 may not be stable at all, since the state at a charge of 0 may lie lower.", "Counting from the valence-band top, the study from r²SCAN+rVV10's energies, in the same gap, has (0/−1) at 0.36 eV. That study's energy at a charge of 0 isn't plain r²SCAN's, whose self-interaction tends to spread a carrier. The trapped hole's energy is taken from its orbital, as calculated in the same structure without that carrier.", "At a charge of −1, it has 4 Te at 2.75 Å, where Cd had 4 Te at 2.83 Å. At a charge of +1, it has 4 Te at 2.62 to 2.80 Å, where Cd had 4 Te at 2.83 Å, and lies 0.6 Å off the site, and 2 Te atoms have moved 0.9 Å off their sites, and two Te have formed a bond of 2.84 Å.", "With self-interaction taken out, the study in r²SCAN traps a hole 0.36 eV from the valence-band top, at a charge of 0. Methods can differ by half an eV or more on such a carrier, even on one structure.", "These further numbers aren't settled. A state at a charge of 0 isn't counted, since a carrier is bound less than in r²SCAN with its self-interaction taken out. If it is counted, then by HSE06's own states, at +1, 0 and −1, the metastable (0/−1) lies 0.05 eV above the valence-band top. The energy of so spread a hole depends on the cell. At its one k-point, the perfect crystal's highest filled level lies 0.07 eV below the valence-band top, and the hole gains up to 0.08 eV by exchange with itself.", "No starting structure put a second hole into the first one's distortion, so a state with two may lie lower than any here, which would deepen its level or add one."]}, "run_times": {"this_property": ["Our DFT code, r²SCAN single point, 2 runs (4 atoms): 6 s (64 k-points) and 6 s (256 k-points) on 4 vCPUs (AMD EPYC).", "Our DFT code, r²SCAN single point with band energies, 3 runs (4 atoms): from 4 s (245 k-points, bands at 4 k-points) to 9 s (64 k-points, bands at 66 k-points) on 4 vCPUs, summing to 19 s.", "Our DFT code, HSE06 single point with band energies (4 atoms, 64 k-points, bands at 1 k-point): 11 s on 16 vCPUs (AMD EPYC).", "Our DFT code, r²SCAN DFPT Γ-point phonons, permittivity and Born charges with their ground state (4 atoms, 108 k-points, further k-points of its own for the field's response): 1.9 min on 4 vCPUs (Intel Xeon Platinum 8259CL).", "pydefect, finite-size charge corrections, 14 runs: 2 to 3 s each on 4 vCPUs (Intel Xeon), summing to 29 s.", "Its runs, timed or not, include those on the perfect crystal, and the semilocal search for the defect's structures."]}}